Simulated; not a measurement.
{"material": "amorphous Hf₀.₉Mg₀.₁O₁.₃₈N₀.₃₅ on SiGe", "family": "amorphous insulators on silicon, germanium and other cubic channels", "design": {"channel": "SiGe", "host": "Hf", "guest": "Mg", "share": 0.1, "nitrogen": 0.2}, "what": "one periodic stack of amorphous Hf₀.₉Mg₀.₁O₁.₃₈N₀.₃₅ and SiGe(001), with two interfaces", "formula": "Hf40Mg4Ge44N18O73Si44", "method": "A stack is periodic, with two abrupt interfaces on SiGe(001), and has no native oxide, interlayer, hydrogen or fixed charge. The insulator has just enough extra anions to take the electrons of the faces' cut bonds. The channel is an unstrained, ordered cell of eight atoms, and not a random alloy. The insulator was melted and quenched between the faces by the learned potential PET-MAD, with every mass set to 25 u, under restraints that keep the channel whole, its back bonds free of anions, the anions apart and the film unpolarised. Then r²SCAN relaxed it for up to about eight steps at one k-point, with the channel's inner planes held, and lined up the two sides by the potentials at their atoms. The insulator's edges are medians over 6 cells of the glass alone, which PET-MAD quenched and r²SCAN relaxed. They are from PBE0 with 1/ε∞ of exact exchange, in one snapshot of PET-MAD's zero-point and 300 K vibrations. The channel's edges are HSE06's at r²SCAN's lattice, with the valence edge raised as spin–orbit coupling raises r²SCAN's. The code is our DFT code, but for the channel's lattice and spin–orbit shift and the glass's ε∞, which are VASP's.", "check_against_measurements": {"summary": "This method failed its check, against internal photoemission from one group on 12 channels and photoemission from seven groups on silicon. Between channels, a change in the insulator's conduction edge over the channel's valence edge was 0.68 eV off (root mean square), where 0.5 was allowed and predicting no change gives 0.70. A change of insulator was 0.69 eV off for electrons, against 0.64, and 0.87 for holes, against 0.92. Without silica, both were about twice as far off as predicting no change. Against internal photoemission, the conduction edges of insulators other than silica lay 0.5 eV too low on silicon, on average, and 0.5 eV too high on germanium. Barriers for holes were 0.7 eV too high on average, and Al₂O₃'s and HfO₂'s on silicon 0.9 to 2.3 eV too high. Nine of the alloy channels weren't compared, SiGe among them. The channel's gap, which the barrier for electrons subtracts, is unchecked, as are the density, the permittivity and the bonds.", "properties": {}}, "caveats": ["The potential feels no long-range field, and it sets where the ions near the interface end up, and so the interface's dipole. Melting eight pairs again in r²SCAN moved their mean barriers by up to 0.7 eV, and the standard errors leave that out.", "A stack has a gap if r²SCAN gives it over 0.3 eV at its one k-point. The others are averaged in, and the mean is unsound if they are the majority.", "By our own rule, a cell is partly crystallised if its cations' strongest Bragg peak is over half a perfect crystal's. Glassy ones have 0.15 to 0.4 of it, and some lie between.", "The hybrid's gaps of these glasses can miss those of real films by about 2 eV either way. Silica's is 9.9 eV against a measured 8.9 (Afanas'ev and Stesmans, 2000)."], "this_stack": {"electron_barrier_ev": 1.718, "hole_barrier_ev": 2.159, "r2scan_gap_at_one_k_point_ev": 0.873}, "mean_of_all_stacks": {"electron_barrier_ev": 1.628, "hole_barrier_ev": 2.249, "percent_with_a_gap": 70.0}, "partly_crystallised": false, "strongest_bragg_peak_of_the_cations": 0.388, "mean_atom_of_the_channel_faces": {"bonds_to_insulator_anions": 2.062, "bonds_to_insulator_cations": 0.0, "bonds_along_the_face": 0.0, "share_with_under_four_bonds": 0.0}, "largest_force_left_ev_angstrom": 0.045, "quench_ps": 13.8, "structure_from_learned_potential": {"lattice_angstrom": [[11.106, 0.0, 0.0], [0.0, 11.106, 0.0], [0.0, 0.0, 29.601]], "sites_fractional": [["Si", 0.0418, 0.0178, 0.4658], ["Ge", 0.2286, 0.236, 0.4728], ["Si", 0.0281, 0.5201, 0.4942], ["Ge", 0.2247, 0.7394, 0.4642], ["Si", 0.5167, 0.0299, 0.4645], ["Ge", 0.7341, 0.2224, 0.4719], ["Si", 0.5466, 0.514, 0.4732], ["Ge", 0.731, 0.744, 0.4677], ["Si", 0.1108, 0.3857, 0.4298], ["Ge", 0.3761, 0.1403, 0.4207], ["Si", 0.117, 0.8741, 0.4156], ["Ge", 0.3887, 0.6179, 0.428], ["Si", 0.6311, 0.3715, 0.423], ["Ge", 0.8881, 0.1245, 0.424], ["Si", 0.6199, 0.8836, 0.4206], ["Ge", 0.8928, 0.6229, 0.4282], ["Si", 0.0043, 0.2571, 0.3773], ["Ge", 0.2523, 0.0034, 0.3749], ["Si", 0.9966, 0.745, 0.3738], ["Ge", 0.2476, 0.4985, 0.3797], ["Si", 0.507, 0.2548, 0.3747], ["Ge", 0.7536, 0.0031, 0.3758], ["Si", 0.5005, 0.7502, 0.3767], ["Ge", 0.7551, 0.5052, 0.378], ["Si", 0.1223, 0.125, 0.3283], ["Ge", 0.3778, 0.375, 0.3283], ["Si", 0.1223, 0.625, 0.3283], ["Ge", 0.3778, 0.875, 0.3283], ["Si", 0.6223, 0.125, 0.3283], ["Ge", 0.8778, 0.375, 0.3283], ["Si", 0.6223, 0.625, 0.3283], ["Ge", 0.8778, 0.875, 0.3283], ["Si", 0.0027, 0.0, 0.2814], ["Ge", 0.2472, 0.25, 0.2814], ["Si", 0.0027, 0.5, 0.2814], ["Ge", 0.2472, 0.75, 0.2814], ["Si", 0.5027, 0.0, 0.2814], ["Ge", 0.7472, 0.25, 0.2814], ["Si", 0.5027, 0.5, 0.2814], ["Ge", 0.7472, 0.75, 0.2814], ["Si", 0.1223, 0.375, 0.2345], ["Ge", 0.3778, 0.125, 0.2345], ["Si", 0.1223, 0.875, 0.2345], ["Ge", 0.3778, 0.625, 0.2345], ["Si", 0.6223, 0.375, 0.2345], ["Ge", 0.8778, 0.125, 0.2345], ["Si", 0.6223, 0.875, 0.2345], ["Ge", 0.8778, 0.625, 0.2345], ["Si", 0.0027, 0.25, 0.1876], ["Ge", 0.2472, 0.0, 0.1876], ["Si", 0.0027, 0.75, 0.1876], ["Ge", 0.2472, 0.5, 0.1876], ["Si", 0.5027, 0.25, 0.1876], ["Ge", 0.7472, 0.0, 0.1876], ["Si", 0.5027, 0.75, 0.1876], ["Ge", 0.7472, 0.5, 0.1876], ["Si", 0.1223, 0.125, 0.1407], ["Ge", 0.3778, 0.375, 0.1407], ["Si", 0.1223, 0.625, 0.1407], ["Ge", 0.3778, 0.875, 0.1407], ["Si", 0.6223, 0.125, 0.1407], ["Ge", 0.8778, 0.375, 0.1407], ["Si", 0.6223, 0.625, 0.1407], ["Ge", 0.8778, 0.875, 0.1407], ["Si", 0.0068, 0.9984, 0.0958], ["Ge", 0.2452, 0.2567, 0.0919], ["Si", 0.0005, 0.4991, 0.0936], ["Ge", 0.2501, 0.7494, 0.0931], ["Si", 0.5029, 0.0011, 0.0928], ["Ge", 0.7494, 0.2477, 0.0912], ["Si", 0.5037, 0.4911, 0.0898], ["Ge", 0.7507, 0.7472, 0.0948], ["Si", 0.1176, 0.3839, 0.0435], ["Ge", 0.3761, 0.1284, 0.0463], ["Si", 0.1174, 0.8718, 0.0479], ["Ge", 0.3767, 0.6253, 0.044], ["Si", 0.62, 0.3566, 0.0392], ["Ge", 0.8939, 0.1251, 0.0484], ["Si", 0.6345, 0.8783, 0.0486], ["Ge", 0.8777, 0.6216, 0.0465], ["Si", 0.0141, 0.2414, 0.9972], ["Ge", 0.2261, 0.019, 0.0016], ["Si", 0.9973, 0.7488, 0.9997], ["Ge", 0.2022, 0.5511, 0.9963], ["Si", 0.5028, 0.2143, 0.9901], ["Ge", 0.8015, 0.9658, 0.0044], ["Si", 0.5285, 0.7387, 0.0058], ["Ge", 0.7284, 0.5184, 0.9981], ["O", 0.8295, 0.8443, 0.6832], ["N", 0.75, 0.4417, 0.8414], ["Hf", 0.3615, 0.9196, 0.737], ["Hf", 0.0002, 0.2999, 0.6666], ["O", 0.1067, 0.4823, 0.7878], ["O", 0.4564, 0.9504, 0.5071], ["O", 0.5881, 0.228, 0.5974], ["O", 0.0355, 0.4137, 0.6141], ["Hf", 0.9013, 0.8912, 0.5609], ["O", 0.2336, 0.4822, 0.9414], ["O", 0.4207, 0.0947, 0.5759], ["Mg", 0.1642, 0.8259, 0.928], ["O", 0.245, 0.4701, 0.8566], ["O", 0.6623, 0.0122, 0.8107], ["O", 0.1494, 0.206, 0.6164], ["N", 0.6691, 0.1249, 0.6717], ["O", 0.9994, 0.7267, 0.8004], ["N", 0.7578, 0.4623, 0.5984], ["O", 0.2251, 0.0283, 0.8455], ["O", 0.9325, 0.5916, 0.685], ["Hf", 0.0659, 0.3327, 0.826], ["O", 0.4919, 0.0754, 0.8742], ["Hf", 0.2019, 0.3692, 0.584], ["O", 0.8316, 0.0591, 0.8676], ["Hf", 0.834, 0.1059, 0.799], ["O", 0.9826, 0.118, 0.6765], ["O", 0.4867, 0.5222, 0.8979], ["O", 0.0724, 0.4077, 0.5299], ["O", 0.6119, 0.4122, 0.6716], ["O", 0.2547, 0.5497, 0.5644], ["O", 0.0353, 0.2251, 0.88], ["O", 0.4213, 0.582, 0.8005], ["Hf", 0.5137, 0.0778, 0.6399], ["Hf", 0.2874, 0.459, 0.7837], ["O", 0.9376, 0.3111, 0.9599], ["O", 0.8751, 0.7464, 0.879], ["O", 0.4426, 0.5662, 0.6479], ["O", 0.8777, 0.5414, 0.7707], ["N", 0.9827, 0.486, 0.8704], ["O", 0.1451, 0.7039, 0.6381], ["O", 0.254, 0.4398, 0.65], ["O", 0.1211, 0.6396, 0.4994], ["N", 0.7389, 0.758, 0.7834], ["N", 0.635, 0.676, 0.6871], ["Hf", 0.2719, 0.6168, 0.6702], ["Hf", 0.2893, 0.0134, 0.5365], ["N", 0.1656, 0.085, 0.4885], ["O", 0.5545, 0.9117, 0.6049], ["Hf", 0.5104, 0.7665, 0.6473], ["O", 0.4378, 0.3154, 0.9599], ["O", 0.7067, 0.2661, 0.9048], ["Hf", 0.633, 0.9544, 0.5473], ["O", 0.8096, 0.2901, 0.5177], ["Mg", 0.5643, 0.678, 0.9138], ["Hf", 0.8647, 0.9045, 0.9071], ["Hf", 0.2824, 0.205, 0.7299], ["O", 0.4022, 0.2002, 0.6706], ["Hf", 0.9671, 0.7508, 0.6501], ["O", 0.494, 0.942, 0.6868], ["O", 0.248, 0.8296, 0.5159], ["Hf", 0.7424, 0.6196, 0.5576], ["O", 0.0114, 0.7527, 0.5742], ["Hf", 0.8997, 0.3774, 0.5651], ["O", 0.0302, 0.7836, 0.7165], ["O", 0.6423, 0.6586, 0.8526], ["O", 0.1872, 0.7358, 0.8688], ["N", 0.6091, 0.1235, 0.4996], ["Hf", 0.0327, 0.6129, 0.7476], ["Hf", 0.6705, 0.1, 0.8991], ["Mg", 0.3559, 0.7403, 0.8231], ["Hf", 0.1899, 0.7243, 0.5689], ["O", 0.2177, 0.5838, 0.7317], ["O", 0.3737, 0.7551, 0.695], ["Hf", 0.1295, 0.0445, 0.6427], ["N", 0.1023, 0.6714, 0.9646], ["O", 0.8746, 0.2418, 0.613], ["Hf", 0.1275, 0.571, 0.8928], ["Hf", 0.4433, 0.9477, 0.9203], ["N", 0.75, 0.8152, 0.5276], ["Hf", 0.5943, 0.6702, 0.7524], ["O", 0.9708, 0.9623, 0.509], ["O", 0.6927, 0.2242, 0.7753], ["O", 0.1323, 0.2844, 0.7091], ["N", 0.2371, 0.2699, 0.7958], ["O", 0.583, 0.6625, 0.5874], ["O", 0.2466, 0.8412, 0.784], ["Hf", 0.1496, 0.1054, 0.902], ["Mg", 0.6139, 0.0857, 0.7459], ["O", 0.4947, 0.4475, 0.5203], ["Hf", 0.7147, 0.2854, 0.6404], ["O", 0.2351, 0.0266, 0.6986], ["N", 0.6466, 0.6149, 0.4933], ["Hf", 0.6173, 0.8511, 0.8307], ["O", 0.1132, 0.1393, 0.975], ["N", 0.4061, 0.0838, 0.7664], ["N", 0.8111, 0.0204, 0.7382], ["O", 0.9728, 0.9646, 0.7986], ["O", 0.4907, 0.8148, 0.7782], ["O", 0.2064, 0.9485, 0.5906], ["Hf", 0.4355, 0.5597, 0.578], ["Hf", 0.473, 0.2569, 0.5451], ["Hf", 0.8271, 0.0226, 0.67], ["O", 0.4799, 0.7992, 0.9589], ["O", 0.6257, 0.4987, 0.7681], ["O", 0.7765, 0.5047, 0.9417], ["O", 0.7781, 0.0377, 0.9509], ["N", 0.2707, 0.9713, 0.9438], ["O", 0.7716, 0.0041, 0.5851], ["Hf", 0.4334, 0.3813, 0.6659], ["O", 0.9028, 0.5453, 0.5261], ["Hf", 0.7846, 0.3773, 0.7742], ["O", 0.9791, 0.9363, 0.6264], ["Hf", 0.3661, 0.3873, 0.9042], ["O", 0.407, 0.3763, 0.5943], ["Hf", 0.8478, 0.3803, 0.9038], ["Hf", 0.7601, 0.5516, 0.6624], ["Hf", 0.1091, 0.8746, 0.8262], ["O", 0.4516, 0.8218, 0.8702], ["O", 0.3746, 0.3749, 0.7304], ["O", 0.5416, 0.0929, 0.9599], ["N", 0.9266, 0.2678, 0.7922], ["Hf", 0.5693, 0.483, 0.8368], ["O", 0.619, 0.638, 0.9818], ["O", 0.4548, 0.3339, 0.8424], ["Hf", 0.878, 0.8534, 0.7517], ["N", 0.2923, 0.2561, 0.5302], ["O", 0.3611, 0.7283, 0.5992], ["O", 0.0495, 0.9357, 0.8938], ["Hf", 0.8307, 0.6212, 0.8327], ["O", 0.2862, 0.2208, 0.8931], ["O", 0.8169, 0.6912, 0.6156], ["N", 0.9031, 0.8521, 0.975], ["O", 0.6666, 0.8936, 0.8966], ["Hf", 0.3643, 0.1594, 0.8296], ["O", 0.8373, 0.37, 0.6918]]}, "structure_after_r2scan": {"lattice_angstrom": [[11.106, 0.0, 0.0], [0.0, 11.106, 0.0], [0.0, 0.0, 29.601]], "sites_fractional": [["Si", 0.039, 0.0136, 0.4649], ["Ge", 0.2254, 0.2333, 0.4718], ["Si", 0.0212, 0.5215, 0.4912], ["Ge", 0.222, 0.7366, 0.4647], ["Si", 0.5128, 0.0307, 0.464], ["Ge", 0.731, 0.2221, 0.471], ["Si", 0.5433, 0.5132, 0.4727], ["Ge", 0.7271, 0.744, 0.4674], ["Si", 0.1086, 0.3833, 0.4298], ["Ge", 0.3746, 0.1412, 0.42], ["Si", 0.1176, 0.8708, 0.4155], ["Ge", 0.3853, 0.6175, 0.4284], ["Si", 0.6292, 0.371, 0.4228], ["Ge", 0.8854, 0.1233, 0.4242], ["Si", 0.6171, 0.8833, 0.4206], ["Ge", 0.8897, 0.6271, 0.429], ["Si", 0.0023, 0.2558, 0.377], ["Ge", 0.2513, 0.002, 0.3746], ["Si", 0.9958, 0.7443, 0.3733], ["Ge", 0.2452, 0.4966, 0.3792], ["Si", 0.5066, 0.2548, 0.3739], ["Ge", 0.7524, 0.0013, 0.3754], ["Si", 0.4981, 0.7494, 0.3764], ["Ge", 0.755, 0.5051, 0.3779], ["Si", 0.1223, 0.125, 0.3283], ["Ge", 0.3778, 0.375, 0.3283], ["Si", 0.1223, 0.625, 0.3283], ["Ge", 0.3778, 0.875, 0.3283], ["Si", 0.6223, 0.125, 0.3283], ["Ge", 0.8778, 0.375, 0.3283], ["Si", 0.6223, 0.625, 0.3283], ["Ge", 0.8778, 0.875, 0.3283], ["Si", 0.0027, 0.0, 0.2814], ["Ge", 0.2472, 0.25, 0.2814], ["Si", 0.0027, 0.5, 0.2814], ["Ge", 0.2472, 0.75, 0.2814], ["Si", 0.5027, 0.0, 0.2814], ["Ge", 0.7472, 0.25, 0.2814], ["Si", 0.5027, 0.5, 0.2814], ["Ge", 0.7472, 0.75, 0.2814], ["Si", 0.1223, 0.375, 0.2345], ["Ge", 0.3778, 0.125, 0.2345], ["Si", 0.1223, 0.875, 0.2345], ["Ge", 0.3778, 0.625, 0.2345], ["Si", 0.6223, 0.375, 0.2345], ["Ge", 0.8778, 0.125, 0.2345], ["Si", 0.6223, 0.875, 0.2345], ["Ge", 0.8778, 0.625, 0.2345], ["Si", 0.0027, 0.25, 0.1876], ["Ge", 0.2472, 0.0, 0.1876], ["Si", 0.0027, 0.75, 0.1876], ["Ge", 0.2472, 0.5, 0.1876], ["Si", 0.5027, 0.25, 0.1876], ["Ge", 0.7472, 0.0, 0.1876], ["Si", 0.5027, 0.75, 0.1876], ["Ge", 0.7472, 0.5, 0.1876], ["Si", 0.1223, 0.125, 0.1407], ["Ge", 0.3778, 0.375, 0.1407], ["Si", 0.1223, 0.625, 0.1407], ["Ge", 0.3778, 0.875, 0.1407], ["Si", 0.6223, 0.125, 0.1407], ["Ge", 0.8778, 0.375, 0.1407], ["Si", 0.6223, 0.625, 0.1407], ["Ge", 0.8778, 0.875, 0.1407], ["Si", 0.0041, 0.0002, 0.0959], ["Ge", 0.2448, 0.2571, 0.092], ["Si", 0.9982, 0.4993, 0.0937], ["Ge", 0.2489, 0.7506, 0.0934], ["Si", 0.5012, 0.0014, 0.0927], ["Ge", 0.7473, 0.2492, 0.0916], ["Si", 0.5001, 0.4907, 0.0894], ["Ge", 0.7498, 0.7474, 0.095], ["Si", 0.1142, 0.3824, 0.0435], ["Ge", 0.3721, 0.1263, 0.0454], ["Si", 0.1132, 0.8705, 0.0484], ["Ge", 0.3723, 0.6246, 0.0436], ["Si", 0.6159, 0.3545, 0.0385], ["Ge", 0.8876, 0.1244, 0.048], ["Si", 0.6318, 0.8772, 0.0484], ["Ge", 0.8732, 0.6197, 0.0461], ["Si", 0.0091, 0.2403, 0.9975], ["Ge", 0.2197, 0.0165, 0.0013], ["Si", 0.9928, 0.7485, 0.0006], ["Ge", 0.1973, 0.5494, 0.9959], ["Si", 0.4965, 0.2136, 0.9889], ["Ge", 0.7956, 0.9652, 0.0033], ["Si", 0.5255, 0.7364, 0.0063], ["Ge", 0.7234, 0.5154, 0.9977], ["O", 0.823, 0.8454, 0.6829], ["N", 0.7429, 0.4479, 0.8407], ["Hf", 0.3538, 0.9199, 0.7372], ["Hf", 0.9949, 0.301, 0.6653], ["O", 0.0975, 0.4812, 0.7871], ["O", 0.4517, 0.9515, 0.5063], ["O", 0.5797, 0.2287, 0.5969], ["O", 0.0314, 0.4134, 0.6126], ["Hf", 0.8986, 0.8911, 0.5606], ["O", 0.2274, 0.4803, 0.9411], ["O", 0.4135, 0.0941, 0.5752], ["Mg", 0.1574, 0.8228, 0.9273], ["O", 0.2366, 0.4697, 0.8558], ["O", 0.6555, 0.0197, 0.8166], ["O", 0.1433, 0.2055, 0.6155], ["N", 0.661, 0.1219, 0.6708], ["O", 0.9854, 0.7286, 0.7995], ["N", 0.7528, 0.4607, 0.5974], ["O", 0.2148, 0.0297, 0.8443], ["O", 0.9325, 0.5884, 0.6837], ["Hf", 0.0609, 0.3321, 0.8264], ["O", 0.4796, 0.0706, 0.8734], ["Hf", 0.1962, 0.3711, 0.5825], ["O", 0.8311, 0.05, 0.8674], ["Hf", 0.8294, 0.106, 0.7999], ["O", 0.9763, 0.1188, 0.677], ["O", 0.477, 0.5251, 0.8976], ["O", 0.0678, 0.4087, 0.528], ["O", 0.6068, 0.4073, 0.6712], ["O", 0.2498, 0.5545, 0.5643], ["O", 0.0255, 0.2219, 0.8799], ["O", 0.411, 0.5847, 0.7992], ["Hf", 0.5058, 0.0748, 0.6384], ["Hf", 0.2781, 0.4603, 0.7821], ["O", 0.9311, 0.3066, 0.9599], ["O", 0.8689, 0.7416, 0.8792], ["O", 0.4425, 0.5609, 0.6463], ["O", 0.8677, 0.5439, 0.7686], ["N", 0.979, 0.4787, 0.87], ["O", 0.1443, 0.7122, 0.6409], ["O", 0.2493, 0.4434, 0.6489], ["O", 0.1162, 0.6395, 0.4978], ["N", 0.7236, 0.7606, 0.783], ["N", 0.6358, 0.6735, 0.6861], ["Hf", 0.2725, 0.6174, 0.6702], ["Hf", 0.2841, 0.0121, 0.536], ["N", 0.163, 0.0817, 0.4871], ["O", 0.5555, 0.9105, 0.6038], ["Hf", 0.5115, 0.7628, 0.6462], ["O", 0.433, 0.3152, 0.9587], ["O", 0.705, 0.2579, 0.8982], ["Hf", 0.6313, 0.952, 0.5458], ["O", 0.8073, 0.2881, 0.5169], ["Mg", 0.5528, 0.6827, 0.913], ["Hf", 0.858, 0.8995, 0.9076], ["Hf", 0.2758, 0.205, 0.7288], ["O", 0.3945, 0.198, 0.6695], ["Hf", 0.9614, 0.7502, 0.6504], ["O", 0.473, 0.9359, 0.6825], ["O", 0.2482, 0.8267, 0.5165], ["Hf", 0.7393, 0.6175, 0.5573], ["O", 0.0076, 0.7511, 0.5753], ["Hf", 0.8967, 0.3766, 0.5637], ["O", 0.0201, 0.7836, 0.7167], ["O", 0.6326, 0.6615, 0.8528], ["O", 0.1773, 0.7339, 0.8676], ["N", 0.6047, 0.1249, 0.4984], ["Hf", 0.0251, 0.6129, 0.7469], ["Hf", 0.6635, 0.0921, 0.8948], ["Mg", 0.3442, 0.7417, 0.8237], ["Hf", 0.1862, 0.7305, 0.5714], ["O", 0.2098, 0.5851, 0.7308], ["O", 0.3946, 0.732, 0.7024], ["Hf", 0.1214, 0.0453, 0.6425], ["N", 0.0967, 0.67, 0.9652], ["O", 0.8705, 0.2415, 0.6121], ["Hf", 0.1195, 0.5685, 0.8926], ["Hf", 0.4358, 0.9463, 0.9211], ["N", 0.7491, 0.8134, 0.5273], ["Hf", 0.5701, 0.6714, 0.7488], ["O", 0.9706, 0.9565, 0.5083], ["O", 0.6869, 0.2267, 0.7758], ["O", 0.1267, 0.2843, 0.7081], ["N", 0.2325, 0.2711, 0.7946], ["O", 0.576, 0.663, 0.585], ["O", 0.2355, 0.8418, 0.783], ["Hf", 0.1407, 0.1037, 0.9017], ["Mg", 0.6077, 0.0903, 0.7473], ["O", 0.4924, 0.4457, 0.5198], ["Hf", 0.7088, 0.2828, 0.6389], ["O", 0.2257, 0.0258, 0.6986], ["N", 0.6447, 0.6128, 0.492], ["Hf", 0.6071, 0.8511, 0.8303], ["O", 0.1078, 0.1382, 0.9752], ["N", 0.4007, 0.0826, 0.7656], ["N", 0.7969, 0.0195, 0.7391], ["O", 0.9656, 0.966, 0.7967], ["O", 0.4801, 0.8234, 0.78], ["O", 0.1989, 0.9459, 0.5899], ["Hf", 0.4299, 0.5579, 0.5774], ["Hf", 0.4678, 0.2558, 0.5438], ["Hf", 0.8208, 0.0233, 0.671], ["O", 0.473, 0.7998, 0.9606], ["O", 0.6167, 0.5057, 0.7679], ["O", 0.7698, 0.4956, 0.9417], ["O", 0.7706, 0.0353, 0.9497], ["N", 0.2626, 0.9691, 0.9434], ["O", 0.7686, 0.007, 0.5819], ["Hf", 0.4285, 0.3782, 0.6646], ["O", 0.8966, 0.5438, 0.5249], ["Hf", 0.778, 0.3791, 0.7752], ["O", 0.9716, 0.9371, 0.6263], ["Hf", 0.3594, 0.3875, 0.9033], ["O", 0.3996, 0.375, 0.5929], ["Hf", 0.8429, 0.3747, 0.9025], ["Hf", 0.7581, 0.5469, 0.6623], ["Hf", 0.0991, 0.8752, 0.8255], ["O", 0.4417, 0.8176, 0.8719], ["O", 0.3667, 0.3767, 0.7287], ["O", 0.5347, 0.0933, 0.9584], ["N", 0.9189, 0.2696, 0.7932], ["Hf", 0.5608, 0.4865, 0.8365], ["O", 0.6154, 0.637, 0.9815], ["O", 0.4485, 0.3343, 0.8425], ["Hf", 0.8663, 0.8516, 0.7517], ["N", 0.2866, 0.255, 0.5294], ["O", 0.3554, 0.7278, 0.6039], ["O", 0.0429, 0.9323, 0.8934], ["Hf", 0.8173, 0.6275, 0.8302], ["O", 0.2759, 0.2211, 0.8925], ["O", 0.8119, 0.6885, 0.6158], ["N", 0.8984, 0.851, 0.9754], ["O", 0.6579, 0.8892, 0.8969], ["Hf", 0.3553, 0.1587, 0.8295], ["O", 0.8326, 0.3691, 0.6903]]}, "definitions": "The barrier for holes is the channel's valence edge less the insulator's, and that for electrons is the insulator's conduction edge less the channel's. By our own rule, the glass's valence edge passes over one filled level for every 20 anions, which in oxides usually puts it 0.2 to 0.7 eV under the highest, and with nitrogen can put it further. Its conduction edge passes over up to as many empty levels that are spread over fewer than ten atoms.", "run_times": ["r²SCAN and HSE06 on the channel's crystal in our DFT code (8 atoms): 40 s on 16 vCPUs (AMD EPYC).", "melt, quench and vibrations of the glass with PET-MAD, 6 runs (109 atoms): 1,259 to 2,112 s each on 4 vCPUs (AMD EPYC, Intel Xeon).", "r²SCAN relaxation of the glass in our DFT code, 6 runs (109 atoms): 216 to 1,172 s each on 16 vCPUs (AMD EPYC, Intel Xeon).", "levels of the glass in our DFT code, once with HSE06 and twice with dielectric-dependent PBE0, 6 runs (109 atoms): 766 to 1,844 s each on 16 vCPUs (Intel Xeon).", "melt and quench of the insulator on the channel with PET-MAD, 10 runs (223 atoms): 515 to 1,084 s each on 16 vCPUs (AMD EPYC, Intel Xeon).", "r²SCAN relaxation of the stack in our DFT code, 10 runs (223 atoms): 177 to 612 s each on 16 vCPUs (AMD EPYC, Intel Xeon)."]}